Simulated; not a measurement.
{"title": "A matched pair for the selective deposition of HfO₂: HfCl₄, with BuSH as the inhibitor, on Cu(111) and on H-terminated cristobalite", "precursor": "HfCl₄ [hafnium tetrachloride]", "inhibitor": "BuSH [butanethiol]", "co-reactant": "H₂O [water]", "series": ["Selective deposition: HfCl₄ [hafnium tetrachloride], after BuSH [butanethiol], on two surfaces. The first is bare Cu(111), and the second is each member in turn"], "method": "Plane-wave PAW DFT, on periodic slabs. Learned potentials quenched any glass and proposed the poses and paths, and r²SCAN+rVV10 refined the lowest, so it gives the structures, bond lengths and charges. The other functionals' energies are single points on those structures, with hybrids only where the slab has a gap. A lower pose or path may exist, and only a few sorts of first reaction were searched. On a layer those were up to three sorts at what is left of the surface, and one attack on the inhibitor.", "known_errors": "Such calculations failed our test of whether they predict a measured selectivity. A kinetic rule, which we fixed beforehand, turned their energies into a call of growth on one surface, on the other, or with no selectivity. It was right for 22 of 50 published cases (44%), where always saying “no selectivity” is right for 25. Of the 25 selective cases it got 6 and had 3 backwards, and it called 9 of the other 25 selective. Where all the functionals agreed it was right for 19 of 38. On 24 further cases it got 11, as does that same guess. This tests the slabs, the energies and that rule together, and says nothing of any one energy's accuracy. The simpler comparisons of rates that are given here weren't tested themselves, and neither they nor the methods' agreement should be read as a forecast of whether or where a film grows. Each surface is one small, ideal patch, which is taken to stay as it is. A rate is that of the most reactive site that was found, however scarce, so a face with few such sites can seem as reactive as one with many. Steps, grain boundaries, dirt, later reactions, the precursor's decomposition in the gas and the growth of nuclei are left out, so a ratio of first steps' rates isn't a film's selectivity. This method's transition states missed our check against measurements: r²SCAN+rVV10 put 18 of 19, mostly of small molecules on silicon and metals, lower against the gas than experiments do, and was off by 0.38 eV on average (76% of their mean size, or 3.7 decades in a rate at 250 °C), and rev-vdW-DF2 by 0.30 eV (59%). A second check judged r²SCAN+rVV10's mean errors by pass marks that we fixed beforehand. Its measurements are mostly of small molecules, and its desorptions mostly of weakly bound ones, near 200 K. The 55 free-energy barriers to desorption from metals were 22% off, mostly too high, which passes, but is no better than guessing one value for all (rev-vdW-DF2 was 30% off, mostly too low, and misses). Without Au and Ag r²SCAN+rVV10's error is 32%, which would miss. The 31 on bare oxides and graphite were 18% off, which passes (rev-vdW-DF2 was 29% off, and misses). The 20 prefactors of desorption were 1.5 decades off, mostly too high, which only just passes, but is no better than guessing one value for all. The 16 free-energy barriers to a first reaction on metals were 26% off, mostly too low, which misses (rev-vdW-DF2 was 26% off, mostly too low, and misses). The 14 free-energy barriers to a layer's decomposition on metals were 51% off, mostly too high, which misses, and is no better than guessing one value for all (rev-vdW-DF2 was 50% off, and misses). The worst was four times too high, in a perfect layer that left its fragments no free site, and 3 more layers gave no value. The 10 chances that a precursor reacts at a collision were 4.2 decades off, too high in 8, which misses, and is no better than guessing one value for all (rev-vdW-DF2 was 4.0 decades off, too high in 8, and misses). About half of those references are our estimates from the dose that saturates a face, whereas the calculation is for its best site. The 12 chances that H₂ or CH₄ reacts at a collision with a metal were 1.6 decades off, too high in 12, which passes (rev-vdW-DF2 was 1.0 decades off, too high in 10, and passes). The 43 full layers' densities were 27% off, which misses. On metals the outcome was right for 42 of 43 molecules that react on heating, and 18 of 27 that leave whole, which misses. Another 5 of its slowest cases hadn't ended. No rate was checked for a precursor of Mo, Ru or Hf, on a native oxide, or for any precursor on a layer.", "definitions": "Energies are electronic ones, in eV, with no zero-point term. A binding energy, a top and a reaction energy count from the surface and the molecule apart, and are negative where they lie lower. A reaction's top is its highest saddle, or what stands in for one, and its products may lie higher still. Its barrier is that top above the whole molecule's bound state, as it's given. No barrier was searched between that state and the gas or a path's start, so the desorption barrier is taken as the binding's size. A reaction's values are those of the site where its path was followed, and its product may lie lower at another. A table of the fastest reaction's rates takes each method's own fastest at each temperature. But on a layer each reaction's way in from the gas was followed too, and gives the top where it's the harder step. A layer's loss counts from the intact layer, with any co-reactant apart. It's that of one of the better-held molecules, so a weaker one may go sooner, and the last ones later. A method that has no value for it is given r²SCAN+rVV10's in the fates. Those and the uptakes are a freshly dosed layer's, before any co-reactant. A star marks what is bound to the surface, and ·H a molecule or ligand that has taken up a hydrogen.", "rates": {"about": "Rates are by transition-state theory, from each named method's energies on r²SCAN+rVV10's structures, with a value for each temperature. The spread is the range of the methods' logarithms. rev-vdW-DF2 and optB88-vdW are close kin, so their agreement shows little. Gases are ideal, with their translation, rigid rotation, symmetry number and spin. Calculated vibrations are r²SCAN+rVV10's harmonic ones, of the whole molecule and of the surface's light atoms that it engages. A small imaginary one counts as real, and any under 50 cm⁻¹ is raised to that. Vibrations from the clean face are r²SCAN+rVV10's harmonic ones for the same sort of state without the inhibitor, so they leave out any entropy that crowding takes. Estimated vibrations come from a rule of ours, which turns a gas's rigid motions into soft vibrations and is fitted to calculated ones, so their prefactors are only typical ones. On 919 calculated states, most of them outside that fit, it misses the free energy's thermal part by 12% on average (about 13-fold in a rate at 280 °C), and by far more with bulky ligands, so it's shifted to match a like calculated state where there is one. Every site is taken to cover 0.2 nm², to match the calculated one, to ignore its neighbours and to trap each molecule that strikes it while it's empty. Desorption follows from that by detailed balance. “At once” marks a constant over kT/h, about 10¹³ s⁻¹, where this theory fails and no spread is given. A reaction's rate is how fast an unreacted site is converted for good, if that were its only reaction. A product can fall back until its by-product leaves, or until a further step uses it up, which is assumed to take a second. Only the time that a site spends unreacted is counted, so a rate can exceed that step's. A layer's group that leaves as a molecule counts as lost only once it's in the gas. An H atom that splits off an arriving molecule on a metal is assumed not to return. The rate includes the wait for a molecule, so it can't exceed the collisions, and methods that all reach that limit may still differ on the barrier. Tunnelling, other conformers and a weakly bound molecule's free gliding are left out, so the spread isn't the whole error. These are single steps on an ideal face, and not rates of growth.", "celsius": [150, 250, 350], "pressures_Pa": {"precursor": 10, "inhibitor": 100, "co-reactant": 100}}, "surfaces": {"Cu(111)": {"is": "bare Cu(111)", "work_function_eV": {"r²SCAN+rVV10": 4.93}}, "H-terminated cristobalite": {"is": "α-cristobalite SiO₂(101) with 4.9 Si–H per nm²", "slab's_band_edges_from_the_vacuum_eV": {"r²SCAN+rVV10": {"highest_filled": -8.14, "lowest_empty": -0.74}, "HSE06-D3(BJ)": {"highest_filled": -8.93, "lowest_empty": -0.38}}}}, "precursor_on_the_clean_surfaces": {"Cu(111)": {"cell": "0.88 nm², 64 atoms before the gas, 4×4 k-points and 510 eV", "whole_molecule": {"held_by": "4 bonds between its Hf and the face's Cu and 3 bonds between its Cl and the face's Cu", "shortest_distances_Å": {"its Hf to the face's Cu": 2.51, "its Cl to the face's Cu": 2.43}, "its_most_stretched_bond": "Hf–Cl, by 8%", "bader_charge_of_the_bound_molecule_e": -0.3, "binding_energy_eV": {"r²SCAN+rVV10": -1.24, "rev-vdW-DF2": -0.72, "optB88-vdW": -0.78, "spread": "0.52 eV (42%)"}, "vibrations": "calculated", "desorption": {"log10_prefactor_per_second_at_250_C": 16.5, "log10_rate_constant_per_second": {"r²SCAN+rVV10": [3.0, 5.6, 7.4], "rev-vdW-DF2": [9.2, 10.6, 11.6], "optB88-vdW": [8.5, 10.1, 11.1], "spread": [6.2, 5.0, 4.2]}}}, "fastest_reaction_by_r²SCAN+rVV10_at_250_C": {"equation": "HfCl₄ → HfCl₃* + Cl*", "doubts": ["Some of these results are doubtful; see the notes after them."], "sort": "scission of its Hf–Cl bond", "lengths_at_its_top_Å": {"Hf–Cl, parting": 2.95}, "bader_charge_of_the_gas's_atoms_at_its_end_e": -0.21, "reaction_energy_eV": {"r²SCAN+rVV10": -1.19, "rev-vdW-DF2": -0.71, "optB88-vdW": -0.77, "spread": "0.48 eV (40%)"}, "vibrations": "calculated", "log10_prefactor_per_second_at_250_C": 12.8, "notes_on_the_results": {"doubts": ["By r²SCAN+rVV10 at 250 °C its product mostly falls back, so its rate rests on the assumed further step, and would be higher if that is quicker, as when its parts move apart on the metal or one of them desorbs."]}}}, "H-terminated cristobalite": {"cell": "1.63 nm², 104 atoms before the gas, 1×1 k-points and 540 eV", "whole_molecule": {"held_by": "no bond or hydrogen bond, going by distances", "shortest_distances_Å": {"its Cl to the face's Si": 3.61}, "bader_charge_of_the_bound_molecule_e": 0.01, "binding_energy_eV": {"r²SCAN+rVV10": -0.38, "rev-vdW-DF2": -0.33, "optB88-vdW": -0.51, "HSE06-D3(BJ)": -0.55, "ωB97M-V": -0.45, "spread": "0.22 eV (58%)"}, "vibrations": "calculated", "desorption": {"log10_rate_constant_per_second": {"r²SCAN+rVV10": [12.9, "at once", "at once"], "rev-vdW-DF2": ["at once", "at once", "at once"], "optB88-vdW": [11.4, 12.3, 12.9], "HSE06-D3(BJ)": [10.9, 11.9, 12.6], "ωB97M-V": [12.2, 13.0, "at once"]}}}, "fastest_reaction_by_r²SCAN+rVV10_at_250_C": {"equation": "Si–H* + HfCl₄ → Si–Cl* + HfHCl₃", "sort": "a swap of its Cl for the hydrogen of the face's Si–H", "lengths_at_its_top_Å": {"Si–H, parting": 2.07, "Si–Cl, forming": 2.11, "Hf–H, forming": 1.87}, "reaction_energy_with_the_by_product_in_the_gas_eV": {"r²SCAN+rVV10": 1.07, "rev-vdW-DF2": 1.07, "optB88-vdW": 1.07, "HSE06-D3(BJ)": 1.0, "ωB97M-V": 0.96, "spread": "0.11 eV (10%)"}, "desorption_barrier_of_the_by_product_eV": {"r²SCAN+rVV10": 0.53, "rev-vdW-DF2": 0.36, "optB88-vdW": 0.55, "HSE06-D3(BJ)": 0.6, "ωB97M-V": 0.59, "spread": "0.24 eV (45%)"}, "vibrations": "calculated", "log10_prefactor_per_second_at_250_C": 11.7}, "other_reactions": [{"equation": "HfCl₄ → HfCl₃* + Cl*, opening one of the face's Si–O bonds", "r²SCAN+rVV10": {"reaction_energy_eV": 0.64}, "notes_on_the_results": {"doubts": ["At 250 °C its product mostly falls back."]}}]}}, "inhibitor_on_the_clean_surfaces": {"Cu(111)": {"cell": "0.88 nm², 64 atoms before the gas, 4×4 k-points and 510 eV", "whole_molecule": {"held_by": "1 bond between its S and the face's Cu", "shortest_distances_Å": {"its S to the face's Cu": 2.34}, "bader_charge_of_the_bound_molecule_e": 0.05, "binding_energy_eV": {"r²SCAN+rVV10": -1.14, "rev-vdW-DF2": -0.9, "optB88-vdW": -1.0, "spread": "0.24 eV (21%)"}, "vibrations": "calculated", "desorption": {"log10_prefactor_per_second_at_250_C": 17.3, "log10_rate_constant_per_second": {"r²SCAN+rVV10": [4.6, 7.0, 8.7], "rev-vdW-DF2": [7.4, 9.3, 10.6], "optB88-vdW": [6.3, 8.4, 9.9], "spread": [2.8, 2.3, 1.9]}}}, "fastest_reaction_by_r²SCAN+rVV10_at_250_C": {"equation": "BuSH → SBu* + H*, by S–H scission", "doubts": ["Some of these results are doubtful; see the notes after them."], "sort": "scission of its S–H bond", "lengths_at_its_top_Å": {"S–H, parting": 1.67}, "bader_charge_of_the_gas's_atoms_at_its_end_e": -0.68, "reaction_energy_eV": {"r²SCAN+rVV10": -1.89, "rev-vdW-DF2": -1.42, "optB88-vdW": -1.44, "spread": "0.47 eV (25%)"}, "vibrations": "calculated", "log10_prefactor_per_second_at_250_C": 13.1, "notes_on_the_results": {"doubts": ["Its reaction energy is that of a lower form of the product, to which no way was calculated."]}}, "other_reactions": [{"equation": "BuSH → SH* + C₄H₉*", "doubts": ["Some of these results are doubtful; see the notes after them."], "r²SCAN+rVV10": {"reaction_energy_eV": -1.34}, "notes_on_the_results": {"doubts": ["At 250 °C its product mostly falls back.", "Its reaction energy is that of a lower form of the product, to which no way was calculated."]}}]}, "H-terminated cristobalite": {"cell": "1.63 nm², 104 atoms before the gas, 1×1 k-points and 540 eV", "whole_molecule": {"held_by": "no bond or hydrogen bond, going by distances", "shortest_distances_Å": {"its H to the face's Si": 2.99}, "bader_charge_of_the_bound_molecule_e": 0.01, "binding_energy_eV": {"r²SCAN+rVV10": -0.42, "rev-vdW-DF2": -0.37, "optB88-vdW": -0.56, "HSE06-D3(BJ)": -0.5, "ωB97M-V": -0.47, "spread": "0.19 eV (45%)"}, "vibrations": "calculated", "desorption": {"log10_rate_constant_per_second": {"r²SCAN+rVV10": ["at once", "at once", "at once"], "rev-vdW-DF2": ["at once", "at once", "at once"], "optB88-vdW": [11.3, 12.3, 13.0], "HSE06-D3(BJ)": [12.0, 12.9, "at once"], "ωB97M-V": [12.3, "at once", "at once"]}}}, "fastest_reaction_by_r²SCAN+rVV10_at_250_C": {"equation": "Si–H* + BuSH → Si–SBu* + H₂", "sort": "coupling of its S–H with the face's Si–H, which frees H₂", "lengths_at_its_top_Å": {"Si–H, parting": 1.67, "S–H, parting": 1.52, "H–H, forming": 1.14, "S–Si, forming": 2.44}, "reaction_energy_with_the_by_product_in_the_gas_eV": {"r²SCAN+rVV10": -0.76, "rev-vdW-DF2": -0.71, "optB88-vdW": -0.86, "HSE06-D3(BJ)": -0.8, "ωB97M-V": -0.75, "spread": "0.15 eV (20%)"}, "desorption_barrier_of_the_by_product_eV": {"r²SCAN+rVV10": 0.02, "rev-vdW-DF2": 0.04, "optB88-vdW": 0.05, "HSE06-D3(BJ)": 0.05, "ωB97M-V": 0.03, "spread": "0.03 eV"}, "vibrations": "calculated", "log10_prefactor_per_second_at_250_C": 11.7}, "other_reactions": [{"equation": "BuSH → SBu* + H*, by S–H scission, opening one of the face's Si–O bonds", "r²SCAN+rVV10": {"reaction_energy_eV": 0.92}, "notes_on_the_results": {"doubts": ["At 250 °C its product mostly falls back."]}}]}}, "inhibitor_layers": {"Cu(111)": {"form": "a layer of C₄H₉S from BuSH, held by S–Cu bonds (BuSH → C₄H₉S* + ½ H₂)", "molecules_in_the_cell": 9, "molecules_per_nm2": 6.1, "height_Å": 7.9, "bonds_to_the_face": {"S–Cu": {"for_each_molecule": 3.0, "mean_Å": 2.31}}, "share_of_the_face_hidden_from_above": 0.97, "widest_opening_from_above_Å": 0.4, "widest_opening_with_one_missing_Å": 2.2, "energy_of_adding_the_first_eV": {"r²SCAN+rVV10": -1.59, "rev-vdW-DF2": -1.2, "optB88-vdW": -1.23, "spread": "0.39 eV (25%)"}, "loss_by_heat": {"equation": "C₄H₉S* → C₄H₉* + S*", "doubts": ["Some of these results are doubtful; see the notes after them."], "reaction_energy_eV": {"r²SCAN+rVV10": 1.39, "rev-vdW-DF2": 1.29, "optB88-vdW": 1.25, "spread": "0.14 eV (10%)"}, "vibrations": "calculated and estimated", "log10_rate_of_crossing_its_top_per_molecule_per_second": {"r²SCAN+rVV10": [-5.1, -1.6, 0.7], "rev-vdW-DF2": [-3.7, -0.5, 1.7], "optB88-vdW": [-3.4, -0.3, 1.9], "spread": [1.7, 1.3, 1.2]}, "notes_on_the_results": {"doubts": ["By r²SCAN+rVV10 at 250 °C its product mostly falls back, so its rate of crossing is an upper limit on its decomposing by this path.", "In C₄H₉S* → C₄H₉* + S* nothing was followed to the gas. Its products lie where the path ended, which may be far above their lowest places. So the molecule may decompose nearly as fast as it crosses that top."]}}, "loss_by_H₂O": {"equation": "C₄H₉S* + H₂O → BuSH + OH*", "doubts": ["Some of these results are doubtful; see the notes after them."], "reaction_energy_with_the_by_product_in_the_gas_eV": {"r²SCAN+rVV10": 1.75, "rev-vdW-DF2": 1.65, "optB88-vdW": 1.76, "spread": "0.11 eV (6%)"}, "the_same_with_the_product_settled_to_a_lower_form_which_the_rates_do_not_use_eV": {"r²SCAN+rVV10": 1.51, "rev-vdW-DF2": 1.42, "optB88-vdW": 1.52, "spread": "0.10 eV (7%)"}, "vibrations": "calculated", "notes_on_the_results": {"doubts": ["A stretch of its way has no located saddle, and a higher one may lie there.", "This is of H₂O's binding. No bound state of the whole molecule was found."]}}}, "H-terminated cristobalite": {"no_layer": "No layer was built, since by r²SCAN+rVV10 the whole molecule leaves within a second even at 100 °C, and no reaction that was found would leave a lasting product within an hour at 1 kPa and up to 400 °C."}}, "precursor_on_a_full_layer": {"Cu(111)": {"note": "These take the layer as given, though r²SCAN+rVV10 doesn't show it to stay at 350 °C.", "cell": "1.48 nm², with 234 atoms in the slab and its layer, 2×2 k-points and a cutoff of 510 eV", "whole_molecule": {"held_by": "no bond or hydrogen bond, going by distances", "shortest_distances_Å": {"its Hf to an inhibitor's H": 2.91}, "height_of_its_Hf_above_the_undisturbed_layer's_highest_heavy_atom_Å": 3.7, "bader_charge_of_the_bound_molecule_e": -0.02, "binding_energy_eV": {"r²SCAN+rVV10": -0.3, "rev-vdW-DF2": -0.29, "optB88-vdW": -0.44, "spread": "0.15 eV (50%)"}, "vibrations": "estimated", "desorption": {"log10_rate_constant_per_second": {"r²SCAN+rVV10": ["at once", "at once", "at once"], "rev-vdW-DF2": ["at once", "at once", "at once"], "optB88-vdW": [12.5, "at once", "at once"]}}}, "fastest_reaction_by_r²SCAN+rVV10_at_250_C": {"equation": "HfCl₄ → HfCl₃* + Cl*", "doubts": ["Its way in between the inhibitors wasn't followed all the way from the gas, and may have a higher point.", "Some of these results are doubtful; see the notes after them."], "sort": "scission of its Hf–Cl bond", "lengths_at_its_top_Å": {"Hf–Cl, parting": 3.44}, "vibrations": "from the clean face and estimated", "log10_prefactor_per_second_at_250_C": 12.7, "notes_on_the_results": {"doubts": ["Its product is a neutral HfC₄H₉SCl₃ with no bond to the face or the layer, which could desorb. That wasn't calculated, so its rate isn't that of anything's staying, and leaves out any escape before that product falls back.", "The search moved inhibitors by up to 2.3 Å across the face, and the energies include that. No barrier to those moves was calculated, so the layer may block more than this shows.", "Other bonds changed too, or an inhibitor was pushed up, and the energies include that."]}}}}, "precursor_on_a_layer_with_one_molecule_missing": {"Cu(111)": {"note": "These take the layer as given, though r²SCAN+rVV10 doesn't show it to stay at 350 °C.", "cell": "1.48 nm², with 220 atoms in the slab and its layer, 2×2 k-points and a cutoff of 510 eV", "not_searched": ["The products of scission of its Hf–Cl bond didn't keep their bonds as DFT relaxed them."], "whole_molecule": {"held_by": "no bond or hydrogen bond, going by distances", "shortest_distances_Å": {"its Hf to an inhibitor's H": 3.04}, "height_of_its_Hf_above_the_undisturbed_layer's_highest_heavy_atom_Å": 1.5, "bader_charge_of_the_bound_molecule_e": 0.01, "binding_energy_eV": {"r²SCAN+rVV10": -0.52, "rev-vdW-DF2": -0.45, "optB88-vdW": -0.69, "spread": "0.24 eV (46%)"}, "vibrations": "estimated", "desorption": {"log10_prefactor_per_second_at_250_C": 16.5, "log10_rate_constant_per_second": {"r²SCAN+rVV10": [11.6, 12.6, "at once"], "rev-vdW-DF2": [12.4, "at once", "at once"], "optB88-vdW": [9.6, 10.9, 11.8], "spread": [2.8, null, null]}}}}}, "comparison": {"about": "These are calculated steps on ideal slabs, and no forecast of whether or where a film grows, even where the methods agree. A rule that we built on such steps called 22 of 50 published cases of selective deposition rightly (44%), where always saying “no selectivity” gets 25. What follows comes from the same states as the rates above. The precursor's uptake is how often an empty site gains it for at least a second. Where the bound molecule stays that long, every collision is assumed to count, less any that a calculated saddle before that state turns back. Otherwise it's the collisions times the chance of its likeliest reaction that leaves its central atom there. It has a range where a product can fall back or carry that atom off, or where the whole molecule, if it ignored its neighbours, would fill most sites but leaves within a second, as the further step that uses that state up takes a second or no time. Where r²SCAN+rVV10 has a by-product leave within that second, its calculated exit is the further step, and gives no range. By our own criterion the inhibitor stays where a lone molecule takes the layer's form within 100 s at 100 Pa, and then can't return to the gas within a second. A form that loses an H to a metal, or an acidic one to a bare metallic nitride's N or a metal's adsorbed O (whose hop to the metal is assumed), stays instead unless it's over 0.2 eV uphill in free energy, with that H adsorbed or gone as H₂ at 0.1 Pa, and always where we lack the H's energy. The layer is then taken to be complete, unless heat removes one of its molecules, or takes one over the top of a scission on a metal (other than a β hydrogen's), within a second, which may only thin it, and the precursor then has no rate. Nor has it where a form that wouldn't last crosses such a top, or loses one of two fragments other than H, sooner than it returns to the gas. Otherwise, where no form stays the surface is taken to be clean, though a few molecules may still break there, and where only another form does, whose layer wasn't calculated, the precursor has no rate. A layer is full by our own cut-off on what a further molecule gains, and a missing molecule's site is as it was before the inhibitor came. Further bonds, cross-links and reactions of a molecule's leftover ligands are left out, and only a few sorts of loss were searched. A form that has given off a by-product is assumed not to return, though on a hydroxylated oxide it might, by taking a neighbouring OH's proton.", "the_inhibitor's_fate": {"Cu(111)": {"r²SCAN+rVV10": ["stays", "stays", "may decompose"], "rev-vdW-DF2": ["stays", "stays", "may decompose"], "optB88-vdW": ["stays", "stays", "thins or decomposes"]}, "H-terminated cristobalite": {"r²SCAN+rVV10": ["reacts too slowly to stay", "reacts too slowly to stay", "reacts too slowly to stay"], "rev-vdW-DF2": ["reacts too slowly to stay", "reacts too slowly to stay", "reacts too slowly to stay"], "optB88-vdW": ["reacts too slowly to stay", "reacts too slowly to stay", "reacts too slowly to stay"], "HSE06-D3(BJ)": ["reacts too slowly to stay", "reacts too slowly to stay", "reacts too slowly to stay"], "ωB97M-V": ["reacts too slowly to stay", "reacts too slowly to stay", "reacts too slowly to stay"]}}, "log10_of_the_precursor's_uptake_on_Cu(111)_over_that_on_H-terminated cristobalite": {"without the inhibitor": {"r²SCAN+rVV10": ["10.2 to 26.1", "6.1 to 24.5", "3.2 to 23.4"], "rev-vdW-DF2": ["6.2 to 27.5", "2.8 to 25.6", "0.5 to 24.2"], "optB88-vdW": ["5.0 to 25.2", "1.9 to 23.7", "-0.3 to 22.7"], "spread": [5.2, 4.2, 3.5]}}, "at_250_C": {"the inhibitor": "By r²SCAN+rVV10, on Cu(111) the inhibitor stays, and on H-terminated cristobalite it reacts too slowly to stay. On Cu(111) heat breaks up a better-held molecule of the layer in very roughly 10^2 s (C₄H₉S* → C₄H₉* + S*, +1.4 eV), though its fragments lie so high, where its path ended, that they would nearly always rejoin. What that leaves can differ from the calculated gap.", "without the inhibitor": "By r²SCAN+rVV10, on Cu(111) the precursor is taken up by reacting (HfCl₄ → HfCl₃* + Cl*), at about 10^-1 s⁻¹, or at about 10^4 s⁻¹ if that product, which can fall back, is used up at once. On H-terminated cristobalite the precursor is taken up by reacting (HfCl₄ → HfCl₃* + Cl*, opening one of the face's Si–O bonds), at under 10^-10 s⁻¹, or at about 10^-7 s⁻¹ if the product of another path (Si–H* + HfCl₄ → Si–Cl* + HfHCl₃), which can fall back or desorb, is used up at once. Its calculated uptake is at least tenfold faster on Cu(111) by all 3 methods."}}, "run_times": {"about": "Measured hours of all the calculations that this pair draws on, most of which other records share. A card is a GPU.", "programs": ["dft", "dft", "PET-MAD-S 1.6.0", "dft-python", "simple-dftd3 1.7"], "r²SCAN+rVV10": {"core_hours": 1100.36}, "rev-vdW-DF2": {"core_hours": 180.87}, "optB88-vdW": {"core_hours": 180.26}, "HSE06-D3(BJ)": {"core_hours": 28.91}, "ωB97M-V": {"core_hours": 69.33}, "searches, and other runs": {"core_hours": 827.76, "card_hours": 0.19}}}